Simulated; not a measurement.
{"material": "amorphous TiO₂", "defect": "Bi in place of Ti", "method": "These results are calculated by density functional theory, in the hybrid HSE06 unless a key names another functional. The film is modelled by 6 periodic cells, with no surface, which were chosen from 8 for a low energy and a wide gap. First the learned potential PET-MAD-S 1.6 quenched them from the melt at about 50 K/ps, with springs to keep hot anions from pairing. r²SCAN then aged each by keeping whichever of over 100 local disturbances lowered it, and r²SCAN+rVV10 relaxed it to zero stress. Plain r²SCAN then relaxed its atoms once more. Each site is a random Ti atom of a cell. The film only relaxes about the defect, and isn't melted or annealed with it, so an impurity that was there during growth may be bonded otherwise. Our plane-wave PAW DFT code relaxed each charge at fixed volume and spin, first in r²SCAN (500 eV) from distorted starts and from the neighbouring charges' structures, and then in HSE06 (450 eV) from the best of those, at Γ. Spin–orbit coupling and zero-point motion are left out. Charged cells have Kumagai and Oba's correction, and vertical levels that of Gake et al., both in our own code, with the film's dielectric constants from perturbation theory in r²SCAN, at Γ in one to three of its cells.", "known_error": "In our tests, mostly on vacancies, H and main-group guests in oxides and nitrides, a site's thermodynamic level in HSE06 moved by 0.05 eV in VASP at the same structures (root mean square), by 0.2 in a cell four times as large, and by 0.2 with 60% more starts, which moved a mean of six sites by 0.1. Most hardly moved, and a few by 1 eV or more. Those starts moved HSE06's vertical levels by 0.4 eV, and formation energies in both HSE06 and r²SCAN by 0.2, apart from two sites in Si₃N₄. Where we compared them, HSE06's gaps of such cells lay from about 1.5 eV under measured ones (SiO₂ and AlN) to about 1 over (Nb₂O₅), so whether a level near an edge is in a real film's gap isn't settled.", "check_against_measurements": "In HSE06, eleven vertical levels in amorphous oxides were 0.9 eV from measured absorption, photoemission and detrapping energies (root mean square), which misses our bar of 0.6, though an absorption also has the attraction that these leave out. The error in a change was 1.2 eV, against 2.1 for predicting none. HSE06's thermodynamic levels in two silicate glasses failed against redox potentials in melts: under 80% of pairs were in order, and changes were worse than predicting none. A melt compensates each charge and these cells don't, and the errors follow the defect's charge, by about 1 eV for each unit.", "definitions": "A level is the Fermi level at which two relaxed charges are equal in energy, whatever barrier lies between them. A vertical level keeps the atoms of its first charge, and has no attraction between electron and hole. Each method's edges are its own highest filled and lowest empty levels of the same cell with nothing added. They can be tail states, and they and the film's own traps can lie on the miscoordinated atoms that a fast quench leaves. U is the level at which a charge gains an electron less that at which it loses one. It is given only at sites where every carrier is on or beside the defect, and the spin on the Bi changes in both steps with no bond between anions made or broken, so its mean needn't be the difference of the mean levels. A carrier counts as spread if under about half of it lies in a sphere of 15 atoms' volume. So small a cell can't hold a shallow, hydrogen-like state. A state with no unpaired electron is spin-restricted. Each method has its own state of each charge, which is the lowest that it found, except that one with a spread carrier has to be 0.7 eV lower to count, and one with a carrier trapped elsewhere 0.5 eV. Charges that weren't tried can be lower, as the film itself can trap further carriers. A bond is any contact within 0.45 Å of the covalent radii's sum that no third atom bridges at over 80°. Formation energies have the Fermi level at the method's own valence edge, and exchange atoms with rhombohedral Bi and ω-Ti. They leave out what the glass itself gained, where undoing the defect shows a gain. If the Bi held all the change, its formal valence would be the charge plus 4. An atom's spin or share is that in its Voronoi cell.", "charges_tried": ["+1", "0", "−1", "−2"], "site": "6 of 6", "place_angstrom": [7.84, 5.87, 4.22], "bonds_of_the_Ti_that_was_there_in_r2scan": "O at 1.76, O at 1.88, O at 1.91, O at 2.04, O at 2.10, O at 2.22 Å", "the_host_cells_atoms_by_number_of_bonds_in_r2scan": {"O": {"2": 15, "3": 45, "4": 12}, "Ti": {"5": 8, "6": 23, "7": 5}}, "structure_before_relaxing_made_from_the_r2scan_host": {"lattice_angstrom": [[10.582, -0.169, -0.152], [-0.168, 10.951, 0.12], [-0.153, 0.122, 10.548]], "positions_angstrom": {"O1": [-0.01, 3.15, 8.22], "O2": [9.37, 5.27, 8.88], "O3": [4.66, -0.02, 1.69], "O4": [3.52, 3.83, 6.7], "O5": [1.16, 2.45, 2.52], "O6": [7.96, 3.39, 7.78], "O7": [9.93, 7.89, 6.51], "O8": [0.43, 7.26, 8.75], "O9": [1.83, 9.92, 9.15], "O10": [1.32, 9.81, 6.56], "O11": [4.61, 10.17, 10.16], "O12": [5.74, 5.97, 4.16], "O13": [5.62, 3.78, 8.56], "O14": [8.03, 3.57, 0.27], "O15": [0.67, 0.61, 4.63], "O16": [9.16, 1.46, 3.09], "O17": [7.42, 1.65, 5.21], "O18": [1.47, 5.74, 0.22], "O19": [4.72, 2.76, 0.78], "O20": [10.18, -0.33, 0.87], "O21": [1.76, 2.77, 5.14], "O22": [5.36, 8.09, 8.54], "O23": [0.26, 4.29, 3.61], "O24": [9.64, 9.71, 8.53], "O25": [5.68, 10.99, 4.35], "O26": [4.63, 3.5, 3.89], "O27": [6.1, 4.71, 1.46], "O28": [6.47, 1.17, 0.17], "O29": [2.71, 4.11, 1.88], "O30": [10.23, 8.82, 3.35], "O31": [8.55, 1.42, 9.38], "O32": [7.33, 10.29, 2.22], "O33": [3.77, 10.02, 7.43], "O34": [6.11, 7.77, 0.71], "O35": [7.59, 6.44, 2.45], "O36": [2.42, 8.8, 2.45], "O37": [0.41, 1.0, 9.59], "O38": [1.6, 11.02, 2.26], "O39": [7.51, 7.66, 5.13], "O40": [1.88, 4.78, 8.23], "O41": [8.64, 7.13, 0.03], "O42": [3.81, 5.35, 9.89], "O43": [2.73, 7.62, 7.74], "O44": [9.64, 6.5, 4.27], "O45": [8.19, 5.31, 6.35], "O46": [0.36, 5.3, 6.32], "O47": [4.0, 1.53, 8.75], "O48": [7.36, 9.68, 10.12], "O49": [9.75, 5.23, 1.09], "O50": [1.84, 1.57, 7.21], "O51": [6.51, 9.68, 6.74], "O52": [2.88, 5.04, 4.55], "O53": [3.11, 10.13, 4.9], "O54": [6.7, 5.86, 9.69], "O55": [5.56, 5.92, 6.8], "O56": [6.58, 1.99, 2.82], "O57": [8.51, 10.13, 4.84], "O58": [3.34, 1.38, 3.77], "O59": [4.65, 8.32, 5.73], "O60": [1.79, 7.45, 5.09], "O61": [7.66, 7.31, 7.89], "O62": [5.93, 3.48, 5.94], "O63": [0.57, 8.12, 0.8], "O64": [5.29, 8.68, 2.81], "O65": [2.96, 7.82, 10.3], "O66": [0.15, 3.09, 0.41], "O67": [2.66, 1.29, 0.13], "O68": [7.97, 4.11, 4.16], "O69": [9.87, 2.75, 5.64], "O70": [4.68, 1.25, 6.09], "O71": [1.31, 6.26, 2.64], "O72": [4.0, 6.35, 1.9], "Ti73": [6.78, 5.05, 8.0], "Ti74": [7.83, 5.43, 0.76], "Ti75": [2.17, 0.76, 5.47], "Ti76": [6.95, 7.91, 9.56], "Ti77": [10.16, 6.58, 10.28], "Ti78": [2.37, 7.3, 1.41], "Ti79": [5.65, 1.98, 4.56], "Ti80": [6.58, 2.72, 1.18], "Ti81": [0.74, 4.36, 1.75], "Ti82": [4.63, 4.91, 5.28], "Ti83": [11.09, 9.3, 1.92], "Ti84": [0.95, 1.36, 0.87], "Ti85": [4.27, 4.63, 0.94], "Ti86": [-0.04, 2.32, 4.13], "Ti87": [3.79, 9.01, 8.99], "Ti88": [0.86, 6.01, 4.39], "Ti89": [5.02, 10.27, 5.98], "Ti90": [7.78, 0.33, 3.63], "Ti91": [4.69, 2.73, 7.41], "Ti92": [8.13, 3.26, 5.85], "Ti93": [9.2, 3.14, 9.23], "Ti94": [3.24, 10.59, 3.04], "Ti95": [9.7, 6.07, 7.18], "Ti96": [6.29, 7.83, 6.63], "Ti97": [2.78, 3.29, 3.62], "Ti98": [9.21, 8.47, 4.88], "Ti99": [4.68, 1.02, -0.04], "Ti100": [2.35, 6.23, 9.11], "Ti101": [1.21, 3.59, 6.98], "Ti102": [0.48, 9.05, 8.02], "Ti103": [9.09, -0.21, 9.76], "Ti104": [2.06, 0.79, 8.9], "Ti105": [2.75, 8.54, 6.1], "Ti106": [5.65, 6.99, 2.47], "Ti107": [5.99, 9.63, 1.24], "Bi108": [7.84, 5.87, 4.22]}}, "gap_in_hse06_ev": 4.19, "gap_in_r2scan_ev": 2.93, "levels": [{"charges": "+1/0", "above_valence_edge_in_hse06_ev": 2.44, "below_conduction_edge_in_hse06_ev": 1.74, "above_valence_edge_in_r2scan_ev": 1.58}, {"charges": "0/−1", "above_valence_edge_in_hse06_ev": 1.45, "below_conduction_edge_in_hse06_ev": 2.74, "above_valence_edge_in_r2scan_ev": 0.79}, {"charges": "−1/−2", "above_valence_edge_in_hse06_ev": 3.67, "below_conduction_edge_in_hse06_ev": 0.51, "above_valence_edge_in_r2scan_ev": 2.91, "notes_on_hse06": ["Here a carrier lies mainly on the film's atoms beyond the defect's first neighbours at charge −2, in a trap that the film has anyway or that the defect made."]}, {"charges": "+1/−1", "above_valence_edge_in_hse06_ev": 1.94, "below_conduction_edge_in_hse06_ev": 2.24, "above_valence_edge_in_r2scan_ev": 1.18}], "vertical_levels": [{"from_charge": "+1", "to_charge": "0", "above_valence_edge_in_hse06_ev": 3.58, "below_conduction_edge_in_hse06_ev": 0.6}, {"from_charge": "0", "to_charge": "+1", "above_valence_edge_in_hse06_ev": 1.22, "below_conduction_edge_in_hse06_ev": 2.96}, {"from_charge": "0", "to_charge": "−1", "above_valence_edge_in_hse06_ev": 2.89, "below_conduction_edge_in_hse06_ev": 1.29}, {"from_charge": "−1", "to_charge": "0", "above_valence_edge_in_hse06_ev": 0.22, "below_conduction_edge_in_hse06_ev": 3.96}], "u_by_charge_in_hse06_ev": {"0": -1.0}, "states_in_hse06": [{"charge": "+1", "unpaired_electrons": 0, "lowest_of_the_charges_tried_at_fermi_levels": "below 1.94 eV", "formation_energy_in_r2scan_ev": 6.43, "correction_included_in_hse06_ev": 0.17, "bonds_of_the_added_Bi": "O at 1.96, O at 2.04, O at 2.06, O at 2.08, O at 2.20, O at 2.24 Å", "unpaired_electrons_tried_in_either_method": [0], "starts": {"HSE06": 1, "r²SCAN": 16}, "largest_force_ev_per_angstrom": 0.019, "relaxed_positions_of_atoms_that_moved_over_0.15_angstrom": {"O4": [3.19, 3.78, 7.04], "O7": [10.05, 7.71, 6.56], "O8": [0.38, 7.38, 8.89], "O30": [10.33, 8.96, 3.45], "O40": [1.33, 5.25, 8.06], "O42": [3.64, 5.23, 9.78], "O44": [9.79, 6.65, 4.18], "O45": [8.4, 5.26, 6.43], "O46": [0.39, 5.1, 6.02], "O61": [7.67, 7.57, 7.91], "O62": [5.75, 3.51, 6.0], "O68": [7.92, 3.92, 4.24], "O69": [9.94, 2.6, 5.68], "Ti91": [4.53, 2.72, 7.43], "Ti92": [8.27, 3.16, 5.97], "Ti95": [10.16, 5.9, 7.36], "Ti96": [6.26, 7.91, 6.76], "Ti98": [9.38, 8.54, 4.97], "Bi108": [7.9, 5.87, 4.38]}}, {"charge": "0", "unpaired_electrons": 1, "carriers": "on or beside the defect", "formation_energy_in_r2scan_ev": 8.01, "bonds_of_the_added_Bi": "O at 2.06, O at 2.13, O at 2.17, O at 2.17, O at 2.37, O at 2.42 Å", "atoms_with_most_spin": [{"atom": "O68", "spin": 0.29, "from_the_added_atom_angstrom": 2.1, "bonds": "Ti at 1.85, Bi at 2.06 Å"}, {"atom": "Bi108", "spin": 0.19}, {"atom": "O39", "spin": 0.14, "from_the_added_atom_angstrom": 2.2, "bonds": "Ti at 1.92, Ti at 2.00, Bi at 2.17 Å"}, {"atom": "O35", "spin": 0.1, "from_the_added_atom_angstrom": 2.2, "bonds": "Ti at 1.97, Ti at 1.99, Bi at 2.17 Å"}], "unpaired_electrons_tried_in_either_method": [1], "starts": {"HSE06": 3, "r²SCAN": 17}, "largest_force_ev_per_angstrom": 0.019, "relaxed_positions_of_atoms_that_moved_over_0.15_angstrom": {"O4": [3.09, 3.74, 7.14], "O7": [10.03, 7.67, 6.58], "O8": [0.33, 7.36, 8.92], "O10": [1.21, 9.68, 6.47], "O12": [5.5, 6.2, 4.01], "O13": [5.59, 3.93, 8.38], "O17": [7.3, 1.62, 5.34], "O19": [4.81, 2.76, 0.6], "O26": [4.7, 3.61, 3.65], "O28": [6.48, 0.98, 0.27], "O30": [10.33, 8.99, 3.46], "O32": [7.31, 10.26, 2.39], "O34": [6.07, 8.02, 0.7], "O35": [7.41, 6.53, 2.3], "O38": [1.82, 10.94, 2.23], "O39": [7.62, 7.83, 5.21], "O40": [1.26, 5.24, 8.08], "O42": [3.61, 5.21, 9.79], "O44": [9.83, 6.68, 4.17], "O45": [8.48, 5.24, 6.53], "O46": [0.39, 5.07, 6.0], "O50": [1.73, 1.43, 7.15], "O55": [5.81, 5.94, 6.61], "O57": [8.6, 10.17, 4.98], "O58": [3.54, 1.48, 3.83], "O60": [1.91, 7.36, 5.08], "O62": [5.59, 3.49, 5.83], "O63": [0.53, 8.08, 0.95], "O64": [5.01, 8.87, 2.73], "O68": [8.01, 3.81, 4.3], "O69": [9.96, 2.52, 5.7], "O71": [1.43, 6.11, 2.62], "O72": [4.05, 6.35, 1.7], "Ti73": [6.91, 5.13, 7.97], "Ti79": [5.48, 2.02, 4.5], "Ti82": [4.67, 5.0, 5.05], "Ti90": [7.77, 0.34, 3.83], "Ti91": [4.56, 2.82, 7.42], "Ti92": [8.27, 3.06, 5.97], "Ti94": [3.46, 10.26, 2.98], "Ti95": [10.1, 5.87, 7.35], "Ti98": [9.39, 8.55, 5.01], "Ti106": [5.54, 7.21, 2.35], "Ti107": [6.09, 9.92, 1.18]}}, {"charge": "−1", "unpaired_electrons": 0, "carriers": "on or beside the defect", "lowest_of_the_charges_tried_at_fermi_levels": "above 1.94 eV and below 3.67 eV", "formation_energy_in_r2scan_ev": 8.8, "correction_included_in_hse06_ev": -0.17, "bonds_of_the_added_Bi": "O at 2.13, O at 2.23, O at 2.31, O at 2.31, O at 2.37 Å", "unpaired_electrons_tried_in_either_method": [0, 2], "starts": {"HSE06": 3, "r²SCAN": 33}, "largest_force_ev_per_angstrom": 0.016, "relaxed_positions_of_atoms_that_moved_over_0.15_angstrom": {"O2": [9.54, 5.19, 9.06], "O4": [3.3, 3.83, 6.94], "O7": [10.08, 7.73, 6.55], "O8": [0.37, 7.39, 8.91], "O12": [5.33, 6.16, 4.05], "O13": [5.69, 3.71, 8.41], "O15": [0.7, 0.58, 4.43], "O17": [7.14, 1.36, 5.24], "O20": [10.32, -0.36, 0.99], "O21": [1.56, 2.76, 5.16], "O25": [5.35, 10.91, 4.18], "O26": [4.57, 3.63, 3.67], "O30": [10.41, 8.82, 3.51], "O34": [6.07, 7.92, 0.67], "O35": [7.42, 6.44, 2.34], "O36": [2.52, 8.65, 2.54], "O38": [1.89, 10.91, 2.25], "O40": [1.44, 5.24, 8.06], "O42": [3.66, 5.22, 9.78], "O45": [8.5, 5.49, 6.72], "O46": [0.35, 4.97, 6.05], "O52": [2.78, 4.93, 4.61], "O54": [6.79, 5.87, 9.56], "O55": [5.83, 5.89, 6.68], "O58": [3.42, 1.56, 3.98], "O61": [7.68, 7.73, 7.91], "O62": [5.7, 3.46, 5.74], "O63": [0.59, 8.12, 0.96], "O64": [5.08, 8.78, 2.71], "O68": [8.78, 3.44, 4.66], "O69": [9.82, 1.64, 5.89], "O72": [4.04, 6.32, 1.72], "Ti73": [6.91, 4.98, 7.95], "Ti75": [2.04, 0.69, 5.41], "Ti77": [10.14, 6.64, 10.41], "Ti79": [5.36, 2.0, 4.42], "Ti82": [4.59, 4.94, 5.1], "Ti83": [11.24, 9.32, 2.09], "Ti84": [1.14, 1.24, 1.04], "Ti86": [-0.27, 2.41, 4.25], "Ti92": [8.33, 2.48, 6.1], "Ti93": [9.43, 3.18, 9.28], "Ti94": [3.72, 10.14, 3.06], "Ti95": [10.15, 5.88, 7.35], "Ti98": [9.3, 8.37, 4.95], "Ti101": [1.4, 3.61, 6.95], "Ti103": [9.23, -0.13, 9.83], "Ti107": [6.08, 9.79, 1.09], "Bi108": [7.87, 5.55, 4.49]}}, {"charge": "−2", "unpaired_electrons": 1, "carriers": "some trapped elsewhere in the film", "lowest_of_the_charges_tried_at_fermi_levels": "above 3.67 eV", "formation_energy_in_r2scan_ev": 11.7, "correction_included_in_hse06_ev": -0.23, "bonds_of_the_added_Bi": "O at 2.13, O at 2.23, O at 2.31, O at 2.33, O at 2.34 Å", "atoms_with_most_spin": [{"atom": "Ti94", "spin": 0.84, "from_the_added_atom_angstrom": 6.6, "bonds": "O at 1.90, O at 1.98, O at 2.05, O at 2.09, O at 2.17, O at 2.29, O at 2.34 Å"}], "other_minima": [{"uncorrected_energy_over_this_in_hse06_ev": 0.16, "unpaired_electrons": 1}], "unpaired_electrons_tried_in_either_method": [1], "starts": {"HSE06": 3, "r²SCAN": 19}, "largest_force_ev_per_angstrom": 0.02, "relaxed_positions_of_atoms_that_moved_over_0.15_angstrom": {"O2": [9.56, 5.18, 9.06], "O3": [4.78, 0.0, 1.51], "O4": [3.32, 3.83, 6.92], "O7": [10.08, 7.72, 6.56], "O8": [0.38, 7.37, 8.9], "O11": [4.69, 10.2, 10.02], "O12": [5.35, 6.09, 4.04], "O13": [5.68, 3.68, 8.41], "O15": [0.7, 0.56, 4.43], "O16": [9.12, 1.31, 3.11], "O17": [7.16, 1.35, 5.23], "O21": [1.57, 2.73, 5.16], "O25": [5.37, 10.92, 4.18], "O26": [4.55, 3.58, 3.7], "O27": [6.02, 4.73, 1.3], "O30": [10.37, 8.81, 3.49], "O35": [7.46, 6.4, 2.36], "O38": [1.8, 10.94, 2.21], "O40": [1.46, 5.22, 8.06], "O42": [3.66, 5.22, 9.77], "O45": [8.5, 5.48, 6.73], "O46": [0.36, 4.95, 6.06], "O52": [2.77, 4.91, 4.59], "O54": [6.81, 5.85, 9.52], "O55": [5.82, 5.87, 6.67], "O57": [8.49, 9.98, 4.78], "O58": [3.42, 1.48, 3.91], "O60": [1.85, 7.33, 5.17], "O61": [7.68, 7.73, 7.88], "O62": [5.72, 3.44, 5.75], "O64": [5.18, 8.71, 2.68], "O68": [8.8, 3.42, 4.66], "O69": [9.83, 1.61, 5.89], "O72": [3.98, 6.3, 1.75], "Ti73": [6.9, 4.95, 7.93], "Ti75": [2.02, 0.66, 5.44], "Ti79": [5.38, 1.98, 4.42], "Ti82": [4.58, 4.91, 5.12], "Ti83": [11.2, 9.32, 2.06], "Ti84": [1.1, 1.25, 1.0], "Ti86": [-0.27, 2.38, 4.24], "Ti92": [8.34, 2.46, 6.1], "Ti93": [9.44, 3.18, 9.27], "Ti94": [3.59, 10.31, 3.09], "Ti95": [10.15, 5.87, 7.35], "Ti97": [2.66, 3.19, 3.61], "Ti98": [9.29, 8.35, 4.95], "Ti101": [1.41, 3.6, 6.95], "Bi108": [7.87, 5.53, 4.49]}}]}